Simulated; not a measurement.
{"formula": "CsRb3In2I6", "space_group": "C2/m", "property": "electric field gradients and quadrupole couplings", "method": {"name": "r²SCAN+rVV10", "program": "dft", "known_error": "In our tests on 74 crystals, 83 quadrupole couplings of various elements lay typically 10% from the measured ones, and within 25% four times in five, though small ones can be far off."}, "notes": ["The gradients are for atoms at rest. Vzz is the tensor's principal value of largest size. A coupling is the size of eQVzz/h, for the isotope's tabulated quadrupole moment Q (Stone, IAEA, INDC(NDS)-0833, 2021). A site's number counts its element's sites in the structure's order.", "Spin–orbit coupling is left out, which can move the gradients at and beside In and I. In our tests it moved some heavy elements' by next to nothing, and Bi's in Bi₂Se₃ by over half.", "The remaining notes are on the crystal's structure and ground state.", "The gap of a halide in r²SCAN+rVV10 is typically 25 to 35% too narrow, by our tests.", "With spin–orbit coupling a gap in r²SCAN+rVV10 is usually too narrow, so it needn't be nearer the real one than the gap without."], "caution": "Some of these results are doubtful; see the notes after them.", "values": {"sites": {"Cs": {"Vzz_1e21_V_per_m2": -1.94, "asymmetry": 0.16, "isotope": "133Cs", "quadrupole_coupling_size_MHz": 0.161, "highest_NQR_line_MHz": 0.034}, "Rb1": {"Vzz_1e21_V_per_m2": 2.1, "asymmetry": 0.26, "isotope": "87Rb", "quadrupole_coupling_size_MHz": 6.77, "highest_NQR_line_MHz": 3.42}, "Rb2": {"Vzz_1e21_V_per_m2": -0.94, "asymmetry": 0.86, "isotope": "87Rb", "quadrupole_coupling_size_MHz": 3.02, "highest_NQR_line_MHz": 1.69}, "In": {"Vzz_1e21_V_per_m2": -0.56, "asymmetry": 0.76, "isotope": "115In", "quadrupole_coupling_size_MHz": 10.5, "highest_NQR_line_MHz": 1.67}, "I1": {"Vzz_1e21_V_per_m2": -7.12, "asymmetry": 0.07, "Vzz_axis": "along its bonds to Cs and Rb", "isotope": "127I", "quadrupole_coupling_size_MHz": 118, "highest_NQR_line_MHz": 35.5}, "I2": {"Vzz_1e21_V_per_m2": 1.89, "asymmetry": 0.55, "Vzz_axis": "at 39° to its shortest bond (to In)", "isotope": "127I", "quadrupole_coupling_size_MHz": 31.4, "highest_NQR_line_MHz": 8.96}, "I3": {"Vzz_1e21_V_per_m2": 7.14, "asymmetry": 0.03, "Vzz_axis": "along its bonds to In and Rb", "isotope": "127I", "quadrupole_coupling_size_MHz": 119, "highest_NQR_line_MHz": 35.6}}}, "structure": {"cell": {"a": 22.354, "b": 5.115, "c": 10.274, "beta": 103.78}, "sites": [["Cs", "2a", 0, 0, 0], ["Rb", "2c", 0, 0, 0.5], ["Rb", "4i", 0.3359, 0, 0.1692], ["In", "4i", 0.3297, 0, 0.6628], ["I", "4i", 0.1719, 0, 0.0958], ["I", "4i", 0.1703, 0, 0.5753], ["I", "4i", 0.4951, 0, 0.7357]], "relaxed_in": "r²SCAN+rVV10", "starting_structure": "a calculated one from the Alexandria database"}, "ground_state": {"method": "r²SCAN+rVV10", "program": "dft", "energy_above_hull_meV_per_atom": 46, "magnetic_order": "none"}, "notes_on_the_results": {"notes": ["By Löwdin's projections, I1's p orbital along the axis of Vzz holds 1.87 electrons, and the two across it 1.83 each on average; I2's p orbital along the axis of Vzz holds 1.82 electrons, and the two across it 1.83 each on average; I3's p orbital along the axis of Vzz holds 1.82 electrons, and the two across it 1.86 each on average. These counts move charge from anions to cations, so they compare only between sites with like neighbours, and to about 0.03 electron. In our tests an imbalance of under 0.2 electron followed the gradient poorly.", "Where the asymmetry is near 1, Vzz's sign and axis say little."]}, "run_times": {"this_property": ["r²SCAN+rVV10 single point with electric field gradients (12 atoms, 80 k-points): 14 s on 16 vCPUs (Intel Xeon).", "r²SCAN+rVV10 single point (12 atoms, 80 k-points): 23 s on 16 vCPUs (Intel Xeon).", "Together these used 9.9 vCPU-minutes."]}}